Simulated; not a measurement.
{"formula": "Na2Pd3O4", "space_group": "Immm", "property": "dielectric response", "method": {"name": "r²SCAN perturbation theory, at 0 K", "program": "dft", "known_error": "In our tests against measurements, in r²SCAN, electronic permittivities over 5, in transition metals' compounds, were typically 16% too high (12 crystals), and static ones under 20 in those compounds were 13% off (10, mostly measured at room temperature)."}, "notes": ["In our tests on crystals that have gaps under 1.5 eV and no Pb or Bi, the electronic permittivity was up to 40% off.", "The indices and the reflectance, at normal incidence, hold well below the gap and above the vibrations, and the polarisability is by Clausius and Mossotti's relation. A single permittivity is a mean over directions, and the single index and the reflectance follow from the mean electronic permittivity. The principal indices are listed lowest first, and the birefringence is their spread.", "Tensors have x along a and y in the plane of a and b, and a Born tensor is that of the atom at its site's listed position, with a row for each direction of the field. An element's sites are numbered in the structure's order.", "The listed frequencies are harmonic, at Γ and transverse, with each degenerate set given once. Stability away from Γ wasn't calculated."], "caution": "Some of these results are doubtful; see the notes after them.", "structure": {"cell": {"a": 3.056, "b": 5.467, "c": 13.136}, "sites": [["Na", "4i", 0, 0, 0.2018], ["Pd", "2b", 0, 0.5, 0.5], ["Pd", "4j", 0.5, 0, 0.3932], ["O", "8l", 0, 0.2464, 0.3842]], "relaxed_in": "r²SCAN", "starting_structure": "a calculated one from the Materials Project"}, "values": {"static_permittivity": 11.2, "electronic_permittivity": 7.84, "ionic_permittivity": 3.34, "refractive_index": 2.8, "principal_refractive_indices": [2.158, 2.932, 3.202], "birefringence": 1.044, "reflectance_below_the_gap": 0.224, "electronic_polarisability_Å3_per_formula_unit": 18.2, "static_permittivity_tensor": [[12.1, 0, 0], [0, 13.8, 0], [0, 0, 7.62]], "electronic_permittivity_tensor": [[8.6, 0, 0], [0, 10.3, 0], [0, 0, 4.66]], "born_charges_e": [{"site": "Na", "mean": 1.27, "tensor": [[1.01, 0, 0], [0, 1.15, 0], [0, 0, 1.66]]}, {"site": "Pd1", "mean": 1.06, "tensor": [[-0.55, 0, 0], [0, 2.61, 0], [0, 0, 1.11]]}, {"site": "Pd2", "mean": 1.53, "tensor": [[3.62, 0, 0], [0, 1.44, 0], [0, 0, -0.49]]}, {"site": "O", "mean": -1.66, "tensor": [[-2.18, 0, 0], [0, -1.95, -0.6], [0, 0.06, -0.86]]}], "infrared_active_frequencies_cm-1": [162, 165, 181, 191, 220, 246, 330, 474, 541, 555, 575], "permittivity_that_each_adds": [0.5, 0.31, 0.12, 0.13, 0.75, 0.09, 0.07, 0.11, 0.74, 0.52, 0.0], "other_optical_frequencies_cm-1": [77, 92, 174, 192, 204, 250, 305, 435, 454, 478, 509, 549, 572], "highest_polar_longitudinal_frequency_cm-1": 607}, "ground_state": {"method": "r²SCAN", "program": "dft", "energy_above_hull_meV_per_atom": 0, "magnetic_order": "none"}, "notes_on_the_results": {"notes": ["The k-mesh may be coarse for the vibrations. It wasn't refined further, since a small error in their forces would change the static permittivity by under 4%.", "The least direct gap is only 0.58 eV in r²SCAN, whose gaps are usually too narrow, so the electronic permittivity and the figures that grow with it may be too large. In our tests r²SCAN's ε∞ was 7% above measurement in GaAs, but 29% in Cu₂O, whose band edge has d states.", "Of the 3.34 that the ions add to the mean permittivity, 0.75 comes from the vibration at 220 cm⁻¹ (kinetic energy 84% Na and 12% Pd), 0.74 from that at 541 cm⁻¹ (84% O and 15% Pd) and 0.52 from that at 555 cm⁻¹ (84% O and 16% Pd). The lowest vibration that adds 0.1 or more is at 162 cm⁻¹ (65% Na, 23% Pd and 12% O), and adds 0.50. The polar vibrations' mean frequency, weighted by what each adds and taken over inverse squares, is 236 cm⁻¹.", "The lowest optical vibration's kinetic energy is 78% Pd and 18% O, and the highest one's 97% O.", "The structure's symmetry forbids piezoelectricity.", "The remaining notes are on the crystal's structure and ground state.", "In our tests on compounds of Rh, Ir, Pd, Pt or Au with oxygen or a halogen, so narrow a gap in r²SCAN was typically 45 to 65% narrower than HSE06's, which may itself be too wide."]}, "run_times": {"this_property": ["r²SCAN DFPT Γ-point phonons, permittivity and Born charges with their ground state (9 atoms, 432 k-points, further k-points of its own for the field's response): 98 s on 16 vCPUs (Intel Xeon)."]}}